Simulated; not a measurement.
{"formula": "TaPt3Zn2", "space_group": "P4/mmm", "property": "optical response and colour of a metal", "method": {"name": "r²SCAN", "program": "dft", "known_error": "In our tests on 21 metals, its reflectance near 633 nm missed the measured one by 4 percentage points in the median, but by 19 to 28 in copper, TiN and AuAl₂, and in an earlier test by 38 in VN."}, "notes": ["The spectrum is that of independent particles, without local fields or spin–orbit coupling. The free electrons' damping isn't calculated, but taken as 0.1 eV. The transitions between bands are smeared by 0.1 eV, and their lifetimes, which would smooth peaks and dips, are left out.", "A reflectance is a flat surface's at normal incidence, and the colour is that of its mirror reflection in daylight. They and ε are means over polarisations. The film is free-standing and has that mean ε, and the sunlight is AM1.5G. The sphere is far smaller than the wavelength, and a value for a range is a mean over photon energy.", "The lowest plasmon is taken as the first energy at which ε₁ rises through zero with an ε₂ under 2, or under 5 if that zero is sharp. The strongest peak of energy loss can lie far higher. Over 8 eV ε₁ often grazes zero, so the plasmon can be many eV wide, and another zero could have counted. Its energy hasn't been tested against measurement."], "values": {"unscreened_plasma_energy_of_free_electrons_eV": 5.94, "least_unscreened_plasma_energy_over_polarisations_eV": 5.82, "polarisation_of_plasmon_and_onset": "none, as they are those of the mean ε", "lowest_plasmon_eV": 19.09, "interband_onset_eV": null, "reflectance_percent": {"450 nm": 54, "550 nm": 60, "633 nm": 63, "650 nm": 62}, "permittivity_at_633_nm": {"ε1": -6.0, "ε2": 24}, "interband_ε2": {"0.5 eV": 43, "0.75 eV": 36, "1 eV": 35, "1.25 eV": 29, "1.5 eV": 29, "2 eV": 23, "3 eV": 12, "5 eV": 8.2}, "plasmonic_quality_−ε1/ε2_at_633_nm": 0.25, "colour_CIELAB": {"L*": 82, "a*": 1, "b*": 5, "C*": 5}, "sunlight_absorbed_by_an_opaque_piece_percent": 37, "daylight_through_a_10_nm_film_percent": 22, "width_of_hyperbolic_range_eV": 0.0, "absorption_of_a_small_sphere_in_water_um2_per_um3": {"400 to 700 nm": 16, "700 to 1350 nm": 4.6}, "mean_interband_ε2_from_800_to_2500_nm": 33}, "structure": {"cell": {"a": 2.847, "c": 10.985}, "sites": [["Ta", "1a", 0, 0, 0], ["Pt", "1d", 0.5, 0.5, 0.5], ["Pt", "2h", 0.5, 0.5, 0.1779], ["Zn", "2g", 0, 0, 0.3426]], "relaxed_in": "r²SCAN", "starting_structure": "a calculated one from the Alexandria database"}, "ground_state": {"method": "r²SCAN", "program": "dft", "energy_above_hull_meV_per_atom": 11, "magnetic_order": "none"}, "notes_on_the_results": {"notes": ["The free electrons' plasma energy is 5.94 eV (5.8 across c and 6.2 along c). The mean ε₁ first rises through zero at 3.48 eV, but with an ε₂ of 11 that is too damped to count as a plasmon. The lowest zero that is sharp, or has little loss, is the plasmon at 19.09 eV.", "The mean ε₂ of the transitions between bands is already over 1 at 0.3 eV, the lowest energy that is looked at, so no onset is given. A clear window, in which it stays under 1 just above the plasmon, is looked for only where the plasmon lies under 5 eV.", "At 633 nm, by axis, ε is −0.98 + 26i across c and −16 + 20i along c. Depending on the polarisation, it reflects 58% across c and 72% along c, a contrast of 13 points by the unrounded values.", "The absorption of a small sphere of it in water has no strong, clear peak between 0.5 and 5 eV, but rises to 50 μm² per μm³ by 5 eV. The sphere's plasmon needs ε₁ near −3.5 and a small ε₂.", "From 3.82 eV to 4.93 eV, ε₁ is negative for one polarisation and positive for another, and that is the widest of several such stretches. But to count as hyperbolic it has to be larger in size than ε₂ in both, and no such range is 0.05 eV wide. Within that stretch it comes nearest at 4.61 eV, where ε is −1.8 + 8.7i across c and 1.4 + 6.9i along c."]}, "run_times": {"this_property": ["r²SCAN single point with independent-particle optics (6 atoms, 676 k-points, 338-point k-mesh for the optics, 95 bands, k·p interpolation between the k-points): 82 s on 4 vCPUs (AMD EPYC)."]}}